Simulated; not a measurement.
{"formula": "Nd2Ni12P7", "space_group": "P-6", "property": "orbital make-up of the electronic states", "method": {"name": "r²SCAN, with Löwdin's projections of the states", "program": "our DFT code", "known_error": "In our tests on 61 crystals, our DFT code and VASP agreed within 0.05 eV on a centre and 1 point on a share nine times in ten, but another choice of orbitals often changes a share by 10 to 60% of itself, and typically moves a centre by 0.1 eV, or by 0.3 for an early metal's d and 0.7 for a metal's p."}, "notes": ["Our DFT code projects the states on free atoms' orbitals, made orthogonal by Löwdin's method, and our own script averages over energy, so counts and shares are approximate.", "A shell's centre is the mean energy of the middle 80% of its filled states, over all its element's atoms, and its marks are the means around their 10% and 90% points. Its count includes its share of the bonds, so a formally empty shell has one too.", "Energies are from the Fermi level, and states are counted down to −12 eV, or −17 for Nd 5d and P 3p. A shell may have gaps between its marks, so its centre is a mean and needn't be a level. Weight in a distant band can pull a mark far out, and the centre too.", "Densities of states are of both spins, and are converged to about 5%, except beside narrow peaks and in dips. Those at the Fermi level are averaged over about 0.1 eV, so beside a steep edge they take in its tail.", "The rest of the states lies in shells that aren't named, such as most elements' outer s, or in no orbital, as between the atoms. Most metals' empty p shells aren't projected on, so their neighbours' counts and shares take in part of that weight.", "The d shell of Nd is wide enough to take in part of the neighbours' states, so its weight in the filled states and at the Fermi level can be too high.", "The remaining notes are on the crystal's structure and ground state.", "Nd is calculated as trivalent, with its 4f electrons held in the core, so their moment and levels are left out. Its PAW file is pslibrary's, regenerated with an added f projector that was set by agreement with VASP."], "structure": {"cell": {"a": 9.035, "c": 3.732}, "sites": [["Nd", "1a", 0, 0, 0], ["Nd", "1d", "1/3", "2/3", 0.5], ["Ni", "3j", 0.097, 0.3933, 0], ["Ni", "3j", 0.3952, 0.2104, 0], ["Ni", "3k", 0.0453, 0.7601, 0.5], ["Ni", "3k", 0.5508, 0.1251, 0.5], ["P", "1e", "2/3", "1/3", 0], ["P", "3j", 0.0702, 0.6317, 0], ["P", "3k", 0.2689, 0.0371, 0.5]], "relaxed_in": "r²SCAN", "starting_structure": "a calculated one from the Materials Project"}, "values": {"filled_shells": {"Nd 5d": {"electrons_per_atom": 2.6, "centre_eV": -3.47, "lower_mark_eV": null, "upper_mark_eV": -0.5}, "Ni 3d": {"electrons_per_atom": 8.9, "centre_eV": -2.35, "lower_mark_eV": -4.5, "upper_mark_eV": -0.8}, "P 3p": {"electrons_per_atom": 3.8, "centre_eV": -5.2, "lower_mark_eV": -7.2, "upper_mark_eV": -1.9}}, "states_at_the_fermi_level_per_eV_per_atom": 0.45, "mean_states_per_eV_per_atom_in_ranges_from_the_fermi_level": {"−1.5 to 0 eV": 0.83, "−0.3 to 0 eV": 0.71, "0 to 0.3 eV": 0.34, "0 to 1.5 eV": 0.4}, "shares_at_the_fermi_level_percent": {"Ni 3d": 66, "P 3p": 19, "Nd 5d": 9, "the rest": 6}, "states_at_the_fermi_level_per_eV_per_atom_of_its_element": {"Nd 5d": 0.41, "Ni 3d": 0.51, "P 3p": 0.26}}, "ground_state": {"method": "r²SCAN", "program": "our DFT code", "energy_above_hull_meV_per_atom": 24, "magnetic_order_without_4f_moments": "none"}, "notes_on_the_results": {"notes": ["Part of Nd 5d lies far down, among the s bands, which pull its lower mark down to −9.8 eV, so that isn't given as a value.", "Within 1.5 eV of the Fermi level the density of states, per eV and atom and averaged over about 0.1 eV, is highest (1.36) at the lower end of that range. Within 1.5 eV of the Fermi level it is lowest (0.32) at +0.15 eV."]}, "run_times": {"this_property": ["Our DFT code, r²SCAN single point with density of states (21 atoms, 250 k-points, 1,458-point k-mesh for the density of states): 1.8 min on 16 vCPUs (AMD EPYC)."]}}